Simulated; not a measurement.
{"formula": "Rb3HoAc2Te6", "space_group": "C2/m", "property": "band gap", "method": {"name": "HSE06, without phonons or spin–orbit coupling", "program": "our DFT code", "known_error": "In our tests on six semiconductors with 4f electrons in the core, HSE06's gap was narrower than the measured one, mostly an edge of absorption, by 0.35 eV on average and by up to 0.6."}, "notes": ["Spin–orbit coupling, which is left out, may narrow this gap.", "In our tests on 257 tellurides, it took 0.2 eV off the gap in the median, and up to 0.6.", "Real 4f levels can lie within the gap, and absorb light below it.", "The gap with spin–orbit coupling isn't calculated, since our PAW files with 4f electrons in the core are only scalar-relativistic.", "Coordinates of k are in the reciprocal axes of the conventional cell.", "The remaining notes are on the crystal's structure and ground state.", "Ho is calculated as trivalent, with its 4f electrons held in the core, so their moment and levels are left out. Its PAW file is pslibrary's, regenerated with an added f projector that was set by agreement with VASP."], "values": {"band_gap_eV": 2.37, "gap_type": "indirect", "valence_top_at": "Γ", "conduction_bottom_at": "zone-boundary point k = (0, 1, 0)", "least_direct_gap_eV": 2.74, "least_direct_gap_at": "zone-boundary point k = (0.5, 0.5, −0.5)", "band_gap_with_spin_orbit_eV": null}, "structure": {"cell": {"a": 8.178, "b": 14.166, "c": 8.873, "beta": 107.96}, "sites": [["Rb", "2a", 0, 0, 0], ["Rb", "4g", 0, 0.3281, 0], ["Ho", "2d", 0, 0.5, 0.5], ["Ac", "4h", 0, 0.166, 0.5], ["Te", "4i", 0.2578, 0, 0.712], ["Te", "8j", 0.2268, 0.3431, 0.7101]], "relaxed_in": "r²SCAN+rVV10", "starting_structure": "a calculated one from the Alexandria database"}, "ground_state": {"method": "r²SCAN+rVV10", "program": "our DFT code", "energy_above_hull_meV_per_atom": 13, "band_gap_eV": 2.01, "magnetic_order_without_4f_moments": "none"}, "run_times": {"this_property": ["Our DFT code, HSE06 single point with band energies (12 atoms, 3×3×3 k-mesh, bands at 7 k-points): 4.5 min on 32 vCPUs (AMD EPYC)."]}}